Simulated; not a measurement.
{"formula": "Ti2MnNi2Al5", "space_group": "P4/mbm", "property": "magnetocrystalline anisotropy and orbital moments", "method": {"name": "r²SCAN with spin–orbit coupling, in the projected form, by second variation, summed by tetrahedra, without the spins' canting", "program": "dft", "known_error": "On 20 ferromagnetic metals in our tests, given their measured structures and orders, it had the measured easy direction for 16 and the anisotropy constant within a factor of two for 10, but another order can reverse its sign. r²SCAN has no unique form for spins that can tilt. On 60 random magnets with small cells, in the DFT code but with smearing, older PAW data and coarser k-meshes, the spin–orbit part in its multicollinear form, which we trust less, differed from the projected form's by a median of 21%, and had the other sign for 6."}, "notes": ["The anisotropy is for 0 K, and includes the dipolar energy. We haven't tested the orbital moments against measurements.", "The remaining notes are on the crystal's structure and ground state.", "r²SCAN can give a metal moments that are too large, or that the real one lacks, and can choose the wrong order."], "caution": "The crystal's structure or ground state is in some doubt; see the notes after the results.", "values": {"anisotropy_constant_MJ_per_m3": 0.16, "anisotropy_energy_meV_per_magnetic_atom": 0.15, "easy_axis": "c", "direction_is_clear_of_the_k_point_error": true, "orbital_moments_μB": {"spins along c": {"Mn": 0.021}, "spins along a": {"Mn": 0.016}}}, "structure": {"cell": {"a": 8.658, "c": 3.829}, "sites": [["Ti", "4g", 0.1795, 0.6795, 0], ["Mn", "2a", 0, 0, 0], ["Ni", "4g", 0.3829, 0.8829, 0], ["Al", "2c", 0, 0.5, 0.5], ["Al", "8j", 0.0647, 0.2081, 0.5]], "relaxed_in": "r²SCAN", "starting_structure": "a calculated one from the Alexandria database"}, "ground_state": {"method": "r²SCAN", "program": "dft", "energy_above_hull_meV_per_atom": 76, "magnetic_order": "antiferromagnetic", "kind_of_order_is_decided_in_this_method": false}, "notes_on_the_results": {"notes": ["In the calculated order, spins are parallel out to 3.83 Å, and opposed in all of the Mn–Mn pairs at 6.12 Å and in all at 7.22 Å. The real crystal's pattern can be another.", "Spin–orbit coupling is added to the collinear state by second variation. In r²SCAN the spin moments within atomic spheres are Mn ±3.45 μB.", "The easy axis is c. Spins at right angles to it, along a, cost 0.146 meV per magnetic atom more, so K = 0.163 MJ/m³, to within about 0.002 from the k-points and how they are summed.", "In meV per magnetic atom, the energy along a less that along c is made of +0.107 from spin–orbit coupling in second variation with smearing, +0.001 from removing the smearing and +0.039 from the dipolar fields between the atoms (without a sample's shape). Half the change in each element's spin–orbit energy is Ti +0.032, Mn +0.101, Ni −0.036, Al +0.008. That splits what two elements cause together equally between them, and would add up to the first part if second order were exact.", "Orbital moments are means over a site's atoms, projected on orthogonalised (Löwdin) atomic orbitals, in second variation, and positive where parallel to the atom's spin.", "The dipolar part is summed over the spin density of the run without spin–orbit coupling. It leaves out each atom's field on itself, taking an atom to be all the points that lie nearest to it.", "In its projected form, r²SCAN sees the spin density only along the direction that is being tested, so a tilt of the spins away from that direction has no exchange field. Symmetry lets the spins cant when they lie along some of these directions. The projected form leaves out the energy of that canting, which can exceed the whole anisotropy, and reverse its sign.", "The finest k-mesh has 1,296 points. The directions' energies are summed on it by tetrahedra, which have no smearing but converge more slowly with the k-mesh. The density, the spin and orbital moments and the elements' shares have a Gaussian smearing of 0.1 eV. The PAW data and the cutoff, of 528 eV, are the defaults of the DFT code.", "The remaining notes are on the crystal's structure and ground state.", "The magnetic order is undecided, since the lowest states are too close to rank with confidence."]}, "run_times": {"this_property": ["r²SCAN single point (20 atoms, 162 k-points, spin-polarised): 30 s on 4 vCPUs (Intel Xeon).", "NumPy and SciPy, dipolar sum over the spin density: 11 s on 4 vCPUs (Intel Xeon).", "r²SCAN single point with force-theorem magnetic anisotropy, continued from the converged state (20 atoms, 162 k-points, 1,296-point k-mesh for the non-self-consistent bands, spin-polarised): 6.3 min on 4 vCPUs (Intel Xeon).", "Together these used 28 vCPU-minutes."]}}